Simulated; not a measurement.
{"formula": "La10OSe14", "space_group": "I4_1/acd", "property": "relaxed structure and ground state", "method": {"name": "r²SCAN+rVV10", "program": "dft", "in_general": "The crystal is relaxed with density functional theory in a plane-wave PAW code, using r²SCAN+rVV10, with spin. That is r²SCAN, a meta-GGA functional, with the nonlocal rVV10 term for dispersion forces. DFT starts from a learned potential's guess (PET-MAD or PET-OMat) where that lies near the starting structure, and from the starting structure too where the guess goes far. A few collinear magnetic orders are tried wherever a moment survives, and the relaxation keeps the starting symmetry unless such an order lowers it. All this is at 0 K, for perfectly ordered crystals, without zero-point energy, spin–orbit coupling or a Hubbard U."}, "values": {"volume_Å3_per_atom": 26.7, "density_g_per_cm3": 6.25, "formation_energy_eV_per_atom": -2.469, "cohesive_energy_eV_per_atom": 5.79, "band_gap_eV": 1.87, "least_direct_gap_eV": 1.9, "magnetic_order": "none"}, "structure": {"origin_choice": 2, "cell": {"a": 15.925, "c": 21.052}, "sites": [["La", "16f", 0.1336, 0.3836, 0.125], ["La", "32g", 0.0049, 0.3795, 0.31], ["La", "32g", 0.1298, 0.0273, 0.0472], ["O", "8a", 0, 0.25, 0.375], ["Se", "16e", 0.3545, 0, 0.25], ["Se", "32g", 0.0223, 0.1186, 0.5013], ["Se", "32g", 0.0387, 0.0713, 0.1719], ["Se", "32g", 0.1575, 0.071, 0.9073]], "relaxed_in": "r²SCAN+rVV10", "starting_structure": "a measured one from the Crystallography Open Database", "before_relaxation": {"space_group": "I4_1/acd", "origin_choice": 2, "cell": {"a": 15.92, "c": 21.065}, "sites": [["La", "16f", 0.1333, 0.3833, 0.125], ["La", "32g", 0.0043, 0.3796, 0.3096], ["La", "32g", 0.13, 0.0269, 0.0472], ["O", "8a", 0, 0.25, 0.375], ["Se", "16e", 0.3552, 0, 0.25], ["Se", "32g", 0.0219, 0.1187, 0.5012], ["Se", "32g", 0.0391, 0.071, 0.1717], ["Se", "32g", 0.1578, 0.0705, 0.9073]]}}, "measured": ["The calculation began from the structure of COD 1508488 (Weber et al., Crystals, 2012, doi:10.3390/cryst2031136)."], "notes_on_the_results": {"notes": ["Relaxed La₁₀OSe₁₄: space group I4_1/acd, 100 atoms in the primitive cell, 26.70 Å³ per atom, 6.25 g/cm³", "Neighbours: La1 has 8 Se at 3.00 to 3.22 Å. La2 has 1 O at 2.48 Å and 7 Se at 2.94 to 3.50 Å [1 more Se at 4.05 Å]. La3 has 8 Se (7 at 2.98 to 3.10 and 1 at 3.59 Å) and 1 La at 3.89 Å [distorted LaSe₈ triangular dodecahedron]. O has 4 La at 2.48 Å. Se1 has 6 La (2 at 3.01, 2 at 3.21 and 2 at 3.22 Å). Se2 has 5 La at 2.94 to 3.50 Å. Se3 has 5 La at 3.00 to 3.16 Å. Se4 has 6 La at 3.04 to 3.59 Å.", "Formation energy: −2.469 eV per atom, from double hcp La (space group P6_3/mmc), O₂ molecules and trigonal Se (space group P3_121).", "Magnetism: no moments survive from a start with parallel spins.", "Band gap (r²SCAN+rVV10): 1.87 eV, indirect, from Γ to a point near k = (0, 0, 0.33). At their nearest, the two edges' k-points lie 0.10 Å⁻¹ apart. The least direct gap is 1.90 eV, at Γ. Here k is in the reciprocal axes of the conventional cell."]}, "run_times": {"this_calculation": ["The learned potential PET-MAD, first guess at the structure, which DFT may not use (100 atoms): 20 s on 4 vCPUs (AMD EPYC).", "r²SCAN+rVV10 single point, 2 runs (100 atoms): 2.0 min (4 k-points, spin-polarised) and 4.6 min (16 k-points) on 16 vCPUs.", "r²SCAN+rVV10 relaxation (100 atoms, 4 k-points, 6 steps): 2.2 min on 16 vCPUs (Intel Xeon).", "r²SCAN+rVV10 single point with band energies, 2 runs (100 atoms, 4 k-points): 82 s (bands at 9 k-points) and 2.9 min (bands at 25 k-points) on 16 vCPUs (AMD EPYC).", "Together these used 3.5 vCPU-hours."]}}